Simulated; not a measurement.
{"formula": "Be2PN3", "space_group": "Cmc2_1", "property": "quasiparticle band gap", "method": {"name": "G₀W₀ from r²SCAN, without phonons or spin–orbit coupling", "program": "dft", "known_error": "In our tests on 11 crystals to which it gave over 7 eV, G₀W₀ from r²SCAN missed the measured band gap by 0.45 eV on average and by up to 0.9, and was too wide in all five oxides and too narrow in three of four fluorides."}, "notes": ["Excitons absorb light below this gap: by some tens of meV in a covalent semiconductor, by up to several tenths of an eV in an oxide, and by 1 to 4 eV where molecular ions or separate groups, such as NO₂⁻ or VO₄³⁻, hold them.", "The DFT code gives the quasiparticle levels, and our own scripts extrapolate them in plane waves and k-points and interpolate them onto a denser mesh of k-points.", "Coordinates of k are in the reciprocal axes of the conventional cell."], "structure": {"cell": {"a": 8.428, "b": 4.873, "c": 4.564}, "sites": [["Be", "8b", 0.1714, 0.1613, 0], ["P", "4a", 0, 0.3236, 0.484], ["N", "4a", 0, 0.3509, 0.8554], ["N", "8b", 0.16, 0.1733, 0.3794]], "relaxed_in": "r²SCAN", "starting_structure": "a calculated one, made by putting other elements into a structure from the Materials Project or the Crystallography Open Database and relaxing it with the learned potential PET-OMat"}, "values": {"band_gap_eV": 7.19, "gap_type": "indirect", "valence_top_at": "near k = (0, 0.67, 0)", "conduction_bottom_at": "Γ", "least_direct_gap_eV": 7.33, "least_direct_gap_at": "Γ", "numerical_error_eV": 0.07, "quasiparticle_weight_at_valence_top": 0.81, "quasiparticle_weight_at_conduction_bottom": 0.85, "gap_between_the_same_states_in_r²SCAN_eV": 5.53, "gap_between_the_same_states_with_bare_exchange_eV": 14.1}, "ground_state": {"method": "r²SCAN", "program": "dft", "energy_above_hull_meV_per_atom": 0, "band_gap_eV": 5.53, "magnetic_order": "none"}, "notes_on_the_results": {"notes": ["On 105 k-points, with the screening and the empty bands cut off at 100 eV, G₀W₀'s gap is an unconverged 6.70 eV. Extrapolating the mesh, from 48 and 105 points, changes that by +0.01 eV. Extrapolating the basis, by runs with harder PAW files and cutoffs of up to 400 eV on a coarser mesh, and by a remainder that is fitted to higher cutoffs in small cells, changes it by +0.48 eV. An edge lies between the mesh's points, where the correction is interpolated. The numerical error is about ±0.07 eV, mostly from the basis."]}, "run_times": {"this_property": ["G₀W₀@r²SCAN quasiparticle energies with their ground state, 5 runs (12 atoms): from 7 s (2×2×2 k-mesh, 237 bands, 100 eV screening cutoff) to 58 s (2×2×2 k-mesh, 920 bands, 260 eV screening cutoff) on 4 vCPUs, summing to 2.6 min.", "G₀W₀@r²SCAN quasiparticle energies with their ground state (12 atoms, 2×2×2 k-mesh, 1,730 bands, 400 eV screening cutoff): 43 s on 16 vCPUs (AMD EPYC).", "r²SCAN single point with band energies (12 atoms, 90 k-points, bands at 34 k-points): 8 s on 4 vCPUs (AMD EPYC).", "Together these used 22 vCPU-minutes."]}}